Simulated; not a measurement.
{"material": "amorphous LuTaO₄ on Ge", "family": "amorphous insulators on silicon, germanium and other cubic channels", "design": {"channel": "Ge", "host": "Lu", "guest": "Ta", "share": 0.5, "nitrogen": 0}, "what": "one cell of amorphous LuTaO₄", "formula": "Lu16Ta16O64", "method": "Quenched from the melt with the learned potential PET-MAD, which also gave the vibrations, and relaxed with its cell in r²SCAN (our DFT code). The gap with vibrations is from one snapshot, so its difference from the gap at rest is noisy. A gap is at Γ. It passes over one filled level for every 20 anions, and up to as many empty ones that are spread over fewer than ten atoms. The optical permittivity is from r²SCAN in VASP.", "check_against_measurements": {"summary": "This method failed its check, against internal photoemission from one group on 12 channels and photoemission from seven groups on silicon. Between channels, a change in the insulator's conduction edge over the channel's valence edge was 0.68 eV off (root mean square), where 0.5 was allowed and predicting no change gives 0.70. A change of insulator was 0.69 eV off for electrons, against 0.64, and 0.87 for holes, against 0.92. Without silica, both were about twice as far off as predicting no change. Against internal photoemission, the conduction edges of insulators other than silica lay 0.5 eV too low on silicon, on average, and 0.5 eV too high on germanium. Barriers for holes were 0.7 eV too high on average, and Al₂O₃'s and HfO₂'s on silicon 0.9 to 2.3 eV too high. Nine of the alloy channels weren't compared, SiGe among them. The channel's gap, which the barrier for electrons subtracts, is unchecked, as are the density, the permittivity and the bonds.", "properties": {}}, "caveats": ["By our own rule, a cell is partly crystallised if its cations' strongest Bragg peak is over half a perfect crystal's. Glassy ones have 0.15 to 0.4 of it, and some lie between.", "The hybrid's gaps of these glasses can miss those of real films by about 2 eV either way. Silica's is 9.9 eV against a measured 8.9 (Afanas'ev and Stesmans, 2000)."], "quench_ps": 14.4, "partly_crystallised": false, "density_g_cm3": 8.351, "optical_permittivity_zz": 3.875, "gap_ev": {"r2scan": 4.244, "hse06": 5.394, "dielectric_dependent_pbe0": 6.242, "dielectric_dependent_pbe0_with_vibrations": 6.131}, "cations": {"Lu": {"anions_around": 6.625, "median_bond_angstrom": 2.257}, "Ta": {"anions_around": 5.562, "median_bond_angstrom": 1.956}}, "largest_force_left_ev_angstrom": 0.042, "structure_from_learned_potential": {"lattice_angstrom": [[10.994, 0.0, 0.0], [0.0, 10.994, 0.0], [0.0, 0.0, 10.994]], "sites_fractional": [["Lu", 0.3797, 0.477, 0.795], ["O", 0.5446, 0.1989, 0.2458], ["O", 0.7189, 0.7047, 0.508], ["O", 0.7899, 0.4492, 0.5946], ["Lu", 0.9322, 0.2626, 0.9209], ["Ta", 0.6574, 0.1791, 0.106], ["Ta", 0.4014, 0.5325, 0.0867], ["Ta", 0.671, 0.509, 0.0089], ["O", 0.0655, 0.2966, 0.2902], ["O", 0.8041, 0.1381, 0.0058], ["O", 0.2969, 0.9271, 0.708], ["Ta", 0.1532, 0.0487, 0.7271], ["O", 0.1503, 0.6937, 0.5494], ["O", 0.8432, 0.8817, 0.6881], ["O", 0.539, 0.1502, 0.984], ["Ta", 0.9753, 0.5486, 0.8523], ["Ta", 0.4144, 0.9494, 0.5767], ["O", 0.3484, 0.9689, 0.2273], ["Lu", 0.6099, 0.6337, 0.3453], ["O", 0.8125, 0.2356, 0.2524], ["O", 0.0036, 0.432, 0.9965], ["O", 0.9623, 0.7893, 0.4596], ["O", 0.225, 0.1212, 0.3818], ["O", 0.1167, 0.6274, 0.8029], ["O", 0.7004, 0.0397, 0.1943], ["Lu", 0.0457, 0.6199, 0.3857], ["O", 0.6424, 0.7571, 0.778], ["O", 0.9964, 0.6743, 0.2053], ["Ta", 0.5061, 0.3728, 0.5343], ["Lu", 0.011, 0.7827, 0.6608], ["Lu", 0.6821, 0.1133, 0.3928], ["O", 0.5111, 0.8207, 0.5934], ["O", 0.8645, 0.9927, 0.3607], ["O", 0.2383, 0.3429, 0.925], ["Lu", 0.1732, 0.6877, 0.1156], ["Lu", 0.2514, 0.7686, 0.8356], ["O", 0.563, 0.5473, 0.164], ["Lu", 0.9071, 0.065, 0.1737], ["O", 0.3885, 0.2911, 0.4088], ["O", 0.4422, 0.2824, 0.8102], ["Lu", 0.1174, 0.9332, 0.3966], ["O", 0.5282, 0.5309, 0.9242], ["O", 0.0774, 0.8878, 0.8113], ["O", 0.527, 0.0298, 0.6858], ["O", 0.6945, 0.9545, 0.5138], ["Ta", 0.8715, 0.3177, 0.6364], ["Ta", 0.3736, 0.8099, 0.3001], ["O", 0.5381, 0.8137, 0.3261], ["O", 0.7882, 0.2418, 0.7679], ["O", 0.8969, 0.6347, 0.7206], ["O", 0.0121, 0.323, 0.5246], ["O", 0.9623, 0.6776, 0.9785], ["Ta", 0.8018, 0.8423, 0.425], ["O", 0.8171, 0.226, 0.4888], ["Ta", 0.6647, 0.8969, 0.6908], ["Lu", 0.1403, 0.3391, 0.1095], ["O", 0.5934, 0.4546, 0.4211], ["O", 0.5907, 0.2354, 0.5766], ["O", 0.2244, 0.1751, 0.6435], ["O", 0.0698, 0.9709, 0.2174], ["O", 0.1848, 0.4935, 0.4337], ["O", 0.4711, 0.0559, 0.4335], ["O", 0.1906, 0.7538, 0.3035], ["O", 0.341, 0.6427, 0.6967], ["O", 0.8964, 0.4875, 0.352], ["Ta", 0.2895, 0.5951, 0.5356], ["O", 0.7805, 0.5083, 0.8758], ["Lu", 0.6055, 0.1765, 0.7805], ["Lu", 0.7033, 0.5982, 0.6859], ["Lu", 0.2022, 0.2957, 0.4865], ["O", 0.9802, 0.3904, 0.7622], ["Lu", 0.1971, 0.0177, 0.0837], ["O", 0.046, 0.1683, 0.057], ["O", 0.7017, 0.0042, 0.8214], ["O", 0.245, 0.5017, 0.1604], ["Ta", 0.3797, 0.1423, 0.3073], ["O", 0.7027, 0.3509, 0.0629], ["O", 0.4285, 0.3664, 0.0585], ["Ta", 0.3599, 0.2293, 0.9533], ["O", 0.7341, 0.6628, 0.059], ["O", 0.3037, 0.8835, 0.455], ["O", 0.2189, 0.839, 0.0119], ["O", 0.885, 0.9024, 0.0501], ["O", 0.3316, 0.4248, 0.5976], ["O", 0.4048, 0.6458, 0.4208], ["Lu", 0.8892, 0.9738, 0.8627], ["O", 0.7758, 0.7611, 0.2741], ["O", 0.3757, 0.701, 0.1651], ["Ta", 0.9158, 0.3232, 0.3632], ["O", 0.3149, 0.606, 0.9522], ["O", 0.2652, 0.0911, 0.9005], ["O", 0.0084, 0.1206, 0.8011], ["O", 0.5453, 0.4745, 0.6723], ["O", 0.3016, 0.1866, 0.137], ["Ta", 0.8719, 0.7443, 0.1116], ["O", 0.0818, 0.977, 0.5881]]}, "structure_after_r2scan": {"lattice_angstrom": [[11.307, -0.061, 0.105], [-0.061, 10.974, 0.179], [0.105, 0.179, 10.77]], "sites_fractional": [["Lu", 0.3944, 0.477, 0.7968], ["O", 0.5442, 0.1954, 0.2394], ["O", 0.7177, 0.7074, 0.5049], ["O", 0.7943, 0.4534, 0.5905], ["Lu", 0.9306, 0.2641, 0.922], ["Ta", 0.6535, 0.1685, 0.097], ["Ta", 0.4016, 0.5289, 0.0849], ["Ta", 0.6685, 0.5066, 0.0199], ["O", 0.0749, 0.3002, 0.2917], ["O", 0.8038, 0.1328, 0.0017], ["O", 0.2908, 0.9298, 0.7121], ["Ta", 0.1479, 0.0532, 0.7317], ["O", 0.1448, 0.6948, 0.5589], ["O", 0.8371, 0.8797, 0.6462], ["O", 0.5381, 0.1393, 0.9773], ["Ta", 0.9637, 0.5531, 0.854], ["Ta", 0.4133, 0.945, 0.5847], ["O", 0.3458, 0.9639, 0.2335], ["Lu", 0.6489, 0.6381, 0.3214], ["O", 0.8275, 0.2403, 0.2455], ["O", 0.0037, 0.4347, 0.9982], ["O", 0.9738, 0.8004, 0.4577], ["O", 0.2305, 0.1197, 0.3845], ["O", 0.1032, 0.6397, 0.8184], ["O", 0.7006, 0.0396, 0.2016], ["Lu", 0.0428, 0.6271, 0.3911], ["O", 0.6623, 0.7552, 0.7844], ["O", 0.0076, 0.6736, 0.1954], ["Ta", 0.5042, 0.3805, 0.5238], ["Lu", 0.0099, 0.7879, 0.6631], ["Lu", 0.681, 0.1214, 0.3941], ["O", 0.5075, 0.8155, 0.6106], ["O", 0.8577, 0.0095, 0.3741], ["O", 0.2383, 0.3375, 0.916], ["Lu", 0.1862, 0.6825, 0.1222], ["Lu", 0.2467, 0.7654, 0.8354], ["O", 0.5509, 0.5369, 0.168], ["Lu", 0.9058, 0.0631, 0.1791], ["O", 0.3893, 0.2928, 0.4009], ["O", 0.4434, 0.277, 0.8009], ["Lu", 0.1372, 0.9293, 0.3999], ["O", 0.5365, 0.5447, 0.9256], ["O", 0.063, 0.895, 0.8171], ["O", 0.5248, 0.024, 0.6929], ["O", 0.6776, 0.9559, 0.508], ["Ta", 0.8711, 0.3204, 0.6363], ["Ta", 0.3823, 0.7983, 0.3028], ["O", 0.5435, 0.7968, 0.3088], ["O", 0.7829, 0.2462, 0.7698], ["O", 0.8974, 0.6336, 0.7098], ["O", 0.0116, 0.311, 0.5252], ["O", 0.9196, 0.6864, 0.9636], ["Ta", 0.8127, 0.857, 0.4475], ["O", 0.813, 0.2347, 0.487], ["Ta", 0.6607, 0.8945, 0.687], ["Lu", 0.1403, 0.3366, 0.1029], ["O", 0.5959, 0.4646, 0.4113], ["O", 0.5849, 0.2402, 0.5658], ["O", 0.2174, 0.1825, 0.6458], ["O", 0.0668, 0.9719, 0.226], ["O", 0.173, 0.4961, 0.4431], ["O", 0.4675, 0.0544, 0.4372], ["O", 0.1948, 0.7496, 0.3069], ["O", 0.3313, 0.638, 0.7016], ["O", 0.9034, 0.4891, 0.3481], ["Ta", 0.2799, 0.5947, 0.5395], ["O", 0.7775, 0.5139, 0.8847], ["Lu", 0.605, 0.176, 0.7716], ["Lu", 0.7057, 0.5974, 0.6803], ["Lu", 0.2007, 0.2977, 0.4799], ["O", 0.9715, 0.3969, 0.7621], ["Lu", 0.1955, 0.0135, 0.0889], ["O", 0.0444, 0.1686, 0.0564], ["O", 0.711, 0.0053, 0.8073], ["O", 0.2506, 0.4907, 0.1622], ["Ta", 0.382, 0.1404, 0.3074], ["O", 0.6899, 0.3427, 0.0593], ["O", 0.4252, 0.368, 0.0356], ["Ta", 0.3551, 0.2244, 0.9452], ["O", 0.7473, 0.6247, 0.1233], ["O", 0.3153, 0.8717, 0.4623], ["O", 0.2149, 0.8381, 0.0127], ["O", 0.883, 0.9042, 0.057], ["O", 0.3359, 0.4263, 0.5929], ["O", 0.3922, 0.6464, 0.4233], ["Lu", 0.8867, 0.9777, 0.8678], ["O", 0.7994, 0.7792, 0.2857], ["O", 0.376, 0.6982, 0.1624], ["Ta", 0.9228, 0.3237, 0.3601], ["O", 0.3184, 0.6076, 0.9498], ["O", 0.2555, 0.0886, 0.8974], ["O", 0.0024, 0.1265, 0.7971], ["O", 0.5475, 0.4768, 0.6658], ["O", 0.3046, 0.1823, 0.1313], ["Ta", 0.8769, 0.7416, 0.1206], ["O", 0.0891, 0.9782, 0.5886]]}, "run_times": ["r²SCAN and HSE06 on the channel's crystal in our DFT code (8 atoms): 44 s on 16 vCPUs (Intel Xeon).", "melt, quench and vibrations of the glass with PET-MAD, 6 runs (96 atoms): 1,146 to 2,656 s each on 4 vCPUs (AMD EPYC, Intel Xeon).", "r²SCAN relaxation of the glass in our DFT code, 6 runs (96 atoms): 163 to 670 s each on 16 vCPUs (AMD EPYC, Intel Xeon).", "levels of the glass in our DFT code, once with HSE06 and twice with dielectric-dependent PBE0, 6 runs (96 atoms): 315 to 1,113 s each on 16 vCPUs (AMD EPYC, Intel Xeon).", "melt and quench of the insulator on the channel with PET-MAD, 10 runs (224 atoms): 514 to 1,207 s each on 16 vCPUs (AMD EPYC, Intel Xeon).", "r²SCAN relaxation of the stack in our DFT code, 10 runs (224 atoms): 328 to 553 s each on 16 vCPUs (AMD EPYC, Intel Xeon)."]}